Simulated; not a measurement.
{"material": "amorphous SiO₂/largely crystalline HfO₂ with an oxide layer of 50% Ba and 50% Nb", "family": "dipole layers between amorphous silica and largely crystalline hafnia", "design": {"dopant": "Ba", "codopant": "Nb", "share": 50}, "added_cations_1e14_per_cm2": {"Ba": 3.63, "Nb": 3.63}, "method": "Learned potentials made this structure. NEP89 quenched the two films, and PET-MAD relaxed them, and then, with every mass set to 25 u, melted the middle of the stack at 5000 K, held it at 3200 K for 4.5 ps, cooled it to 1400 K in 9 ps and then to 100 K, and relaxed it. r²SCAN at 500 eV (PAW, Γ point, dipole correction) then relaxed it for up to 12 steps, towards 0.12 eV/Å. Atoms tagged 0 stayed where the potentials put them, and those tagged 2 moved as one body. The undoped stacks' and crystalline oxides' values were calculated beforehand in the DFT code, with the same PAW files. A threshold shift is the vacuum step of a blank, which is the same stack with a layer of HfO₂, less this stack's.", "check_against_measurements": "This method missed its check: for six elements, differences between mean shifts were 0.32 V off, where 0.25 was allowed and predicting no change gives 0.44. That supports a large change's direction, and not its size. The other quantities are unchecked. No measured shift was compared for Ba. No measured shift was compared for Nb.", "limits": "There is no silicon channel, gate metal or fixed charge, and the layer was put at the interface by hand. The potentials have no explicit long-range electrostatics. PET-MAD's energies favour large dipoles more than r²SCAN's do, so it probably exaggerates differences between layers. The slab's free faces can set its gap. The melt's height is fixed by an assumed volume for each oxide, which the added thickness mostly repeats.", "note": "This is one small glass. Its step scatters from glass to glass by 0.6 to 1.2 V, depending on the layer, so only the mean of many is a prediction. A state's shares are as the DFT code divides it among the atoms, and another division would give other shares.", "zero_of_the_shifts": "The blank only adds HfO₂ to HfO₂, which should shift nothing, yet its vacuum step lies 0.26 ± 0.05 V from that of the stack with no layer, for an unknown cause. So the zero of these shifts is unsure by about that much, and those from the blank were mostly more negative than the measured ones.", "threshold_shift_of_all_cells_V": {"mean": -0.804, "standard_error": 0.074, "cells": 128, "mean_from_the_stack_with_no_layer": -0.539}, "r2SCAN": {"vacuum_step_hafnia_less_silica_eV": 0.417, "slab_gap_eV": 2.799, "highest_filled_state_shares": {"O": 0.95, "Si": 0.0, "Hf": 0.05, "Nb": 0.0, "Ba": 0.0}, "lowest_empty_state_shares": {"O": 0.35, "Si": 0.01, "Hf": 0.05, "Nb": 0.58, "Ba": 0.02}, "threshold_shift_V": -2.416, "largest_force_left_eV_per_angstrom": 0.079, "dopants": {"Ba": {"effective_coordination_number": 5.46, "oxygen_bond_angstrom": 2.664, "share_of_its_oxygens_on_Si": 0.08, "share_of_its_oxygens_on_Hf": 0.75}, "Nb": {"effective_coordination_number": 4.65, "oxygen_bond_angstrom": 1.917, "share_of_its_oxygens_on_Si": 0.06, "share_of_its_oxygens_on_Hf": 0.71}}, "Si_O_Si_bridges": 47, "oxygens_on_one_Si": 3, "O_O_bonds": 0}, "HSE06_on_that_structure": {"vacuum_step_hafnia_less_silica_eV": 0.399, "slab_gap_eV": 3.861}, "structure_from_the_learned_potentials": {"cell_angstrom": [10.5, 10.5, 30.0], "elements": "O O O O Si O O Si O O O Si O O Si O O Si O O O O O O O O O O Si O Si O Si O O Si O Si O O O O Si O Si O O Si O O Si Si Si O O Si O O O O O Si Si O Si Si O Si Si Si O O O O O O O O O O O Hf Hf O Hf Hf O O O O O O O O O O O O O Hf O Hf O Hf O O O Hf O O O O Hf O O O O O Hf O Hf O Hf Hf Hf Hf Hf Hf Hf Hf O O O Hf Hf O O Hf O O O Hf O Hf O Nb O Ba O O O Ba Ba O Ba O O O Nb O O O Nb O O Nb", "tags": "1011110101001111001100110100100110001000100101010101011100000001010010011121111122212121112221212222221212111222111122121121111121221222222211121111111111111111111111", "positions_angstrom": [[1.214, 1.889, 10.084], [8.316, 8.392, 5.564], [3.353, 3.435, 14.519], [0.937, 0.175, 12.144], [1.132, 1.751, 11.697], [8.656, 4.541, 12.493], [6.318, 6.711, 5.386], [3.701, 3.264, 12.996], [1.421, 1.264, 5.64], [5.32, 9.114, 10.603], [6.534, 1.057, 6.064], [5.37, 5.598, 6.077], [3.351, 10.102, 10.054], [4.304, 5.25, 9.824], [8.984, 7.583, 10.918], [10.3, 2.561, 12.208], [9.181, 1.003, 5.706], [1.27, 0.757, 8.936], [8.085, 7.073, 12.159], [7.658, 2.215, 11.72], [0.269, 9.429, 5.84], [5.67, 9.144, 5.872], [9.574, 5.595, 18.705], [3.413, 7.539, 9.173], [2.613, 5.385, 7.68], [6.23, 5.275, 11.632], [7.86, 4.992, 8.242], [8.038, 2.604, 7.422], [4.671, 5.634, 11.36], [3.978, 0.631, 5.84], [2.709, 4.539, 6.296], [9.381, 6.284, 10.064], [3.676, 8.427, 10.52], [3.137, 3.019, 6.594], [5.168, 0.045, 8.138], [8.206, 8.943, 8.464], [0.838, 9.846, 9.671], [0.126, 0.5, 6.223], [1.202, 4.577, 5.704], [2.591, 0.856, 8.01], [2.46, 2.408, 12.308], [9.595, 8.329, 7.886], [6.825, 8.054, 6.147], [4.44, 7.239, 11.692], [2.78, 1.459, 6.509], [5.57, 1.286, 10.398], [8.992, 4.563, 5.902], [7.44, 5.636, 12.672], [10.44, 6.802, 5.912], [5.146, 2.61, 12.644], [10.389, 5.257, 6.385], [1.008, 9.332, 11.181], [3.793, 6.082, 8.521], [10.248, 8.363, 11.619], [9.251, 3.664, 10.074], [6.157, 1.595, 11.889], [3.939, 5.173, 5.408], [8.042, 10.459, 7.899], [7.034, 8.044, 7.776], [0.086, 0.824, 7.835], [4.993, 6.322, 7.478], [9.786, 8.22, 6.27], [7.77, 4.099, 6.892], [8.207, 8.728, 10.062], [9.235, 4.966, 9.111], [4.891, 10.491, 9.716], [6.305, 4.276, 6.234], [5.329, 0.082, 6.515], [8.923, 3.214, 11.596], [7.97, 1.132, 6.787], [10.423, 5.112, 8.019], [2.3, 8.411, 11.456], [1.233, 0.588, 19.23], [0.962, 8.931, 16.022], [5.715, 7.06, 24.56], [9.582, 0.185, 16.315], [5.827, 3.434, 16.715], [7.5, 8.571, 16.721], [4.536, 3.48, 21.042], [6.879, 8.383, 14.091], [8.478, 1.809, 22.798], [1.758, 8.806, 24.186], [4.344, 0.057, 23.087], [4.377, 0.038, 20.966], [9.591, 3.559, 23.087], [5.825, 8.956, 20.477], [5.756, 5.304, 22.604], [8.763, 3.548, 16.65], [4.687, 7.206, 20.957], [9.653, 3.559, 20.976], [8.157, 7.055, 24.613], [2.905, 0.056, 24.611], [3.229, 5.307, 22.799], [4.897, 5.623, 18.768], [0.464, 7.059, 24.558], [1.282, 1.735, 16.67], [5.715, 3.556, 24.562], [0.507, 8.805, 22.602], [2.906, 3.556, 24.614], [1.757, 5.306, 24.186], [8.156, 0.056, 24.611], [7.01, 8.806, 24.188], [9.982, 9.209, 18.514], [1.758, 1.804, 24.187], [2.124, 7.139, 14.435], [0.506, 5.307, 22.6], [9.904, 7.04, 20.92], [7.924, 9.901, 18.331], [2.09, 8.596, 19.897], [3.228, 1.808, 22.798], [8.48, 8.806, 22.798], [8.477, 5.308, 22.796], [0.248, 5.223, 20.393], [9.75, 10.487, 20.99], [2.004, 5.777, 19.934], [2.751, 9.999, 17.22], [8.156, 3.558, 24.614], [5.756, 1.798, 22.605], [5.393, 8.945, 13.03], [0.505, 1.798, 22.602], [2.923, 8.148, 15.814], [7.381, 8.258, 19.493], [7.008, 1.805, 24.189], [3.204, 10.345, 19.179], [4.784, 5.134, 16.95], [0.217, 8.807, 20.41], [3.452, 6.976, 19.322], [10.262, 1.763, 20.15], [4.343, 3.558, 23.091], [7.357, 2.478, 17.631], [2.906, 7.056, 24.612], [5.756, 8.804, 22.604], [5.101, 6.882, 15.808], [9.594, 0.058, 23.085], [7.008, 5.306, 24.189], [3.228, 8.807, 22.797], [0.465, 3.558, 24.556], [4.343, 7.058, 23.088], [5.716, 0.058, 24.56], [0.464, 0.057, 24.558], [0.538, 4.762, 16.394], [5.415, 1.916, 20.366], [3.056, 6.81, 17.303], [9.594, 7.057, 23.085], [6.766, 0.192, 19.871], [1.431, 3.431, 17.373], [9.077, 6.635, 15.525], [1.146, 5.131, 13.864], [4.221, 1.495, 18.778], [7.167, 5.752, 17.088], [3.667, 4.749, 12.279], [4.307, 1.389, 16.064], [6.895, 5.465, 20.308], [3.176, 3.877, 17.223], [9.554, 9.074, 14.384], [6.943, 5.723, 14.159], [0.837, 3.384, 19.145], [6.178, 0.241, 12.757], [9.087, 5.342, 16.934], [4.541, 8.813, 18.905], [6.81, 0.677, 17.149], [6.831, 3.016, 19.433], [0.586, 10.325, 17.245], [4.128, 9.274, 14.432], [9.005, 1.388, 18.704], [6.965, 7.17, 15.665]]}, "structure_after_r2SCAN": {"cell_angstrom": [10.5, 10.5, 30.0], "elements": "O O O O Si O O Si O O O Si O O Si O O Si O O O O O O O O O O Si O Si O Si O O Si O Si O O O O Si O Si O O Si O O Si Si Si O O Si O O O O O Si Si O Si Si O Si Si Si O O O O O O O O O O O Hf Hf O Hf Hf O O O O O O O O O O O O O Hf O Hf O Hf O O O Hf O O O O Hf O O O O O Hf O Hf O Hf Hf Hf Hf Hf Hf Hf Hf O O O Hf Hf O O Hf O O O Hf O Hf O Nb O Ba O O O Ba Ba O Ba O O O Nb O O O Nb O O Nb", "tags": "1011110101001111001100110100100110001000100101010101011100000001010010011121111122212121112221212222221212111222111122121121111121221222222211121111111111111111111111", "positions_angstrom": [[1.221, 1.891, 10.075], [8.316, 8.392, 5.564], [3.356, 3.486, 14.506], [0.966, 0.171, 12.121], [1.138, 1.752, 11.694], [8.645, 4.526, 12.482], [6.318, 6.711, 5.386], [3.699, 3.285, 12.988], [1.421, 1.264, 5.64], [5.335, 9.104, 10.556], [6.534, 1.057, 6.064], [5.37, 5.598, 6.077], [3.357, 10.105, 10.042], [4.306, 5.233, 9.797], [8.992, 7.583, 10.91], [10.286, 2.535, 12.182], [9.181, 1.003, 5.706], [1.27, 0.757, 8.936], [8.108, 7.05, 12.14], [7.643, 2.209, 11.693], [0.269, 9.429, 5.84], [5.67, 9.144, 5.872], [9.481, 5.415, 18.635], [3.407, 7.539, 9.145], [2.613, 5.385, 7.68], [6.257, 5.265, 11.55], [7.86, 4.992, 8.242], [8.038, 2.604, 7.422], [4.69, 5.624, 11.33], [3.978, 0.631, 5.84], [2.709, 4.539, 6.296], [9.387, 6.297, 10.032], [3.697, 8.42, 10.498], [3.137, 3.019, 6.594], [5.168, 0.045, 8.138], [8.206, 8.943, 8.464], [0.844, 9.842, 9.656], [0.126, 0.5, 6.223], [1.202, 4.577, 5.704], [2.591, 0.856, 8.01], [2.454, 2.416, 12.309], [9.595, 8.329, 7.886], [6.825, 8.054, 6.147], [4.457, 7.228, 11.642], [2.78, 1.459, 6.509], [5.553, 1.304, 10.381], [8.992, 4.563, 5.902], [7.427, 5.623, 12.642], [10.44, 6.802, 5.912], [5.134, 2.606, 12.637], [10.389, 5.257, 6.385], [1.03, 9.325, 11.169], [3.793, 6.082, 8.521], [10.267, 8.355, 11.583], [9.252, 3.666, 10.067], [6.141, 1.592, 11.881], [3.939, 5.173, 5.408], [8.042, 10.459, 7.899], [7.034, 8.044, 7.776], [0.086, 0.824, 7.835], [4.993, 6.322, 7.478], [9.786, 8.22, 6.27], [7.77, 4.099, 6.892], [8.214, 8.734, 10.057], [9.235, 4.966, 9.111], [4.895, 10.493, 9.72], [6.305, 4.276, 6.234], [5.329, 0.082, 6.515], [8.912, 3.202, 11.591], [7.97, 1.132, 6.787], [10.423, 5.112, 8.019], [2.324, 8.41, 11.432], [1.178, 0.47, 19.17], [0.903, 8.785, 16.025], [5.608, 6.946, 24.461], [9.706, 0.256, 16.133], [5.832, 3.344, 16.613], [7.563, 8.515, 16.669], [4.42, 3.372, 20.933], [6.891, 8.375, 14.06], [8.371, 1.695, 22.698], [1.651, 8.692, 24.087], [4.237, -0.057, 22.988], [4.268, -0.07, 20.864], [9.485, 3.445, 22.988], [5.723, 8.842, 20.396], [5.649, 5.19, 22.505], [8.703, 3.457, 16.5], [4.583, 7.092, 20.852], [9.541, 3.45, 20.874], [8.05, 6.941, 24.513], [2.798, -0.057, 24.512], [3.122, 5.193, 22.7], [4.889, 5.57, 18.647], [0.358, 6.945, 24.459], [1.363, 1.696, 16.673], [5.608, 3.442, 24.463], [0.401, 8.691, 22.502], [2.799, 3.442, 24.515], [1.65, 5.192, 24.087], [8.05, -0.058, 24.511], [6.903, 8.692, 24.088], [9.904, 9.151, 18.422], [1.651, 1.691, 24.087], [2.134, 7.156, 14.331], [0.399, 5.193, 22.501], [9.831, 6.929, 20.808], [7.862, 9.82, 18.345], [2.012, 8.47, 19.768], [3.122, 1.694, 22.699], [8.373, 8.692, 22.698], [8.37, 5.194, 22.697], [0.177, 5.103, 20.322], [9.658, 10.362, 20.886], [1.907, 5.658, 19.746], [2.711, 9.919, 17.115], [8.05, 3.444, 24.515], [5.649, 1.685, 22.505], [5.396, 8.931, 13.04], [0.398, 1.684, 22.503], [2.911, 8.107, 15.775], [7.303, 8.155, 19.442], [6.902, 1.691, 24.089], [3.138, 10.236, 19.1], [4.813, 5.061, 16.839], [0.15, 8.69, 20.322], [3.384, 6.858, 19.209], [10.205, 1.661, 20.105], [4.236, 3.444, 22.991], [7.339, 2.378, 17.56], [2.799, 6.942, 24.513], [5.65, 8.691, 22.505], [5.093, 6.887, 15.756], [9.487, -0.056, 22.986], [6.902, 5.193, 24.089], [3.122, 8.693, 22.698], [0.358, 3.445, 24.457], [4.237, 6.945, 22.988], [5.609, -0.056, 24.461], [0.358, -0.057, 24.459], [0.528, 4.66, 16.394], [5.321, 1.827, 20.273], [3.004, 6.708, 17.184], [9.487, 6.944, 22.986], [6.679, 0.09, 19.838], [1.485, 3.369, 17.4], [9.061, 6.526, 15.425], [1.112, 5.125, 13.922], [4.144, 1.388, 18.675], [7.139, 5.668, 16.986], [3.683, 4.749, 12.241], [4.281, 1.324, 16.015], [6.834, 5.354, 20.24], [3.214, 3.836, 17.208], [9.542, 9.007, 14.361], [6.857, 5.7, 14.095], [0.839, 3.237, 19.152], [6.168, 0.228, 12.717], [9.082, 5.218, 16.838], [4.473, 8.709, 18.795], [6.794, 0.578, 17.094], [6.747, 2.911, 19.339], [0.574, 10.252, 17.179], [4.134, 9.287, 14.412], [8.954, 1.295, 18.637], [6.966, 7.122, 15.646]]}, "run_times": ["melt and quench of 2 cells with the learned potential PET-MAD, 64 runs (166 atoms): 2,887 to 5,037 s each on 4 vCPUs (AMD EPYC, Intel Xeon).", "r²SCAN relaxation, 128 runs (166 atoms): 111 to 1,310 s each on 16 vCPUs (AMD EPYC, Intel Xeon).", "HSE06 single point, 4 runs (166 atoms): 377 to 458 s each on 16 vCPUs (AMD EPYC)."]}